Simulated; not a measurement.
{"formula": "Ca6As3O2", "space_group": "I4/mmm", "property": "relaxed structure and formation energy", "method": {"name": "r²SCAN", "program": "dft", "known_error": "On compounds other than oxides and halides in our tests, it missed measured formation enthalpies by 0.06 eV per atom and volumes by 1.6% on average. Its competing phases and elements may have used any of our builds. Put on one zero, their energies agreed within 0.13 meV per atom in nine of ten, but about one magnetic run in fifty ended in another state."}, "notes": ["A learned potential took the relaxation's first steps, and DFT finished it. No distortion of lower symmetry was looked for, except any that an order of spins or orbitals brings, so the crystal may be unstable against one.", "The hull is built from a list of measured and predicted phases of these elements, in the same method. Most of those were relaxed by a learned potential and then loosely by DFT, which in a few left the potential's cell as it was.", "The states at the Fermi level are averaged over about 0.1 eV.", "A label such as Ca1 counts that element's sites, in the structure's order.", "The formation energy is relative to fcc Ca, black As (not its usual form) and O₂ molecules.", "Our list of phases has no other structure of this formula, so none was compared."], "structure": {"cell": {"a": 4.585, "c": 23.429}, "sites": [["Ca", "4e", 0, 0, 0.3037], ["Ca", "8g", 0, 0.5, 0.083], ["As", "2a", 0, 0, 0], ["As", "4e", 0, 0, 0.1755], ["O", "4e", 0, 0, 0.3996]], "relaxed_in": "r²SCAN", "before_relaxation": {"source": "a calculated one from the Alexandria database", "space_group": "I4/mmm", "cell": {"a": 4.609, "c": 23.662}, "sites": [["Ca", "4e", 0, 0, 0.3036], ["Ca", "8g", 0, 0.5, 0.083], ["As", "2a", 0, 0, 0], ["As", "4e", 0, 0, 0.1758], ["O", "4e", 0, 0, 0.3994]]}}, "values": {"formation_energy_eV_per_atom": -1.982, "energy_above_hull_meV_per_atom": 81, "cohesive_energy_eV_per_atom": 4.42, "band_gap_eV": 0.0, "states_at_fermi_level_per_eV_per_atom": 0.43, "unenhanced_sommerfeld_coefficient_mJ_per_K2_per_mol_of_atoms": 1.0, "density_g_per_cm3": 3.35, "volume_Å3_per_atom": 22.39, "magnetic_order": "none", "dimensions_of_bonding": 3, "is_polar": false, "nearest_neighbours_Å": {"Ca–O": 2.25, "Ca–As": 3.0}, "neighbours": {"Ca1": "1 O at 2.25 Å and 5 As (1 at 3.00 and 4 at 3.28 Å) [CaOAs₅ octahedron, uneven bonds, angles 81 to 99°]", "Ca2": "2 O at 2.33 Å (160° apart) and 4 As (2 at 3.01 and 2 at 3.15 Å) [CaO₂As₄ octahedron, angles 83 to 99°]", "As1": "8 Ca at 3.01 Å", "As2": "9 Ca (1 at 3.00, 4 at 3.15 and 4 at 3.28 Å)", "O": "5 Ca (1 at 2.25 and 4 at 2.33 Å)"}, "shortest_distances_of_other_pairs_Å": {"Ca–Ca": 3.24}, "lowest_mixture_of_other_formulas": [{"formula": "Ca4As2O", "space_group": "I4/mmm", "share_of_atoms": 0.636, "formation_energy_eV_per_atom": -1.953, "structure_is_from": "the Materials Project"}, {"formula": "CaAs", "space_group": "P-62m", "share_of_atoms": 0.182, "formation_energy_eV_per_atom": -1.288, "structure_is_from": "the Materials Project"}, {"formula": "CaO", "space_group": "Fm-3m", "share_of_atoms": 0.182, "formation_energy_eV_per_atom": -3.219, "structure_is_from": "the Materials Project"}], "energy_above_that_mixture_meV_per_atom": 81}, "notes_on_the_results": {"notes": ["Through its 5 As and 1 O, Ca1 shares faces with 4 Ca, edges with 8 Ca, and corners with 16 Ca (Ca–As–Ca 128 to 163°). Through its 4 As and 2 O, Ca2 shares faces with 6 Ca, edges with 3 Ca, and corners with 14 Ca (Ca–O/As–Ca 115 to 180°).", "No lower state came from starting with parallel or opposed spins. The first, coarse run had moments, which died in the relaxation."]}, "run_times": {"relaxation_and_ground_state": ["The learned potential PET-MAD, first guess at the structure, which DFT may not use (11 atoms): 12 s on 4 vCPUs (AMD EPYC).", "r²SCAN single point, 7 runs (11 atoms): from 12 s (200 k-points, light settings) to 26 s (243 k-points, spin-polarised, light settings) on 4 vCPUs (AMD EPYC), summing to 2.1 min.", "r²SCAN single point, 4 runs (22 atoms, 100 k-points, spin-polarised, light settings): 14 to 21 s each on 16 vCPUs (AMD EPYC), summing to 74 s.", "r²SCAN relaxation, 2 runs (11 atoms, 144 k-points, spin-polarised, 5 steps): 12 to 14 s each on 16 vCPUs (AMD EPYC).", "r²SCAN single point with band energies (11 atoms, 243 k-points, bands at 87 k-points): 10 s on 16 vCPUs (AMD EPYC).", "Together these used 39 vCPU-minutes."]}}